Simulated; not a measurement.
{"material": "amorphous Si₇₇Ti₂₃ oxide", "nominal_atomic_percent": {"O": 66.67, "Si": 25.67, "Ti": 7.67}, "how_its_cells_were_made": "The learned potential PET-MAD-S 1.6 cooled 6 melts of about 102 atoms (starting temperature 4000 to 4400 K) at 89 to 97 K/ps, with its pressure corrected to DFT's, to 45% of their starting temperature, and then to 300 K in a few ps. VASP, in r²SCAN+rVV10 without spin, then relaxed each glass's atoms and volume at 0 K. Springs kept the hot anions from pairing. So fast a quench leaves more disorder than a real glass has, and the composition may really crystallise or unmix.", "cell": "Number 6 of 6. One cell's values scatter about the glass's.", "atoms_in_the_cell": {"O": 68, "Si": 26, "Ti": 8}, "structure": {"method": "A learned potential's quench, last relaxed in r²SCAN+rVV10 by our DFT code.", "cubic_cell_side_angstrom": 11.631, "positions_angstrom": {"O": [[11.24, 3.25, 6.67], [8.05, 4.34, 10.36], [5.82, 6.21, 5.9], [5.55, 11.37, 10.59], [4.34, 5.81, 3.84], [8.3, 11.48, 0.56], [7.02, 1.91, 10.36], [5.42, 4.19, 8.72], [6.7, 4.65, 3.72], [9.02, 3.85, 2.85], [8.55, 6.39, 2.59], [1.65, 2.28, 10.89], [0.28, 3.95, 9.39], [8.62, 6.54, 6.34], [1.93, 7.37, 9.14], [8.04, 10.73, 6.5], [2.98, 4.1, 9.65], [1.96, 3.14, 5.34], [11.1, 1.01, 11.3], [1.36, 8.37, 6.76], [6.81, 10.02, 8.72], [6.52, 10.94, 2.43], [8.39, 0.38, 4.01], [10.12, 0.81, 2.12], [5.73, 10.9, 4.81], [11.06, 6.96, 7.74], [9.08, 8.69, 7.79], [11.15, 7.4, 11.42], [6.01, 5.92, 10.65], [4.65, 1.09, 2.98], [11.56, 4.3, 4.23], [3.61, 9.24, 7.66], [6.78, 8.43, 6.67], [3.31, 5.32, 6.19], [9.03, 8.97, 1.28], [10.87, 5.62, 1.43], [10.87, 8.09, 2.89], [1.3, 5.05, 11.45], [4.91, 1.84, 0.39], [1.37, 7.06, 1.56], [9.89, 10.06, 10.72], [3.87, 10.29, 3.0], [0.36, 1.31, 8.83], [10.48, 8.13, 5.51], [9.36, 2.46, 9.17], [4.73, 3.61, 2.32], [0.5, 9.54, 1.01], [7.1, 4.77, 1.15], [1.48, 11.54, 3.24], [1.69, 8.91, 3.34], [0.13, 9.11, 9.07], [3.55, 2.93, 7.34], [7.24, 9.36, 11.12], [2.61, 10.25, 5.34], [4.5, 6.64, 8.56], [6.9, 2.03, 2.08], [4.79, 8.93, 10.21], [7.02, 6.25, 8.25], [9.12, 2.52, 0.24], [3.66, 7.83, 5.45], [8.53, 9.16, 4.08], [1.25, 11.08, 10.52], [11.41, 2.9, 1.57], [4.51, 1.86, 9.48], [4.6, 3.45, 4.93], [11.46, 1.7, 4.61], [8.44, 6.65, 11.52], [10.83, 10.39, 4.2]], "Si": [[0.35, 3.11, 5.26], [3.35, 3.7, 5.95], [0.8, 0.97, 10.38], [8.38, 2.76, 10.42], [4.1, 3.26, 8.81], [7.06, 6.82, 6.73], [1.56, 3.84, 10.38], [0.72, 8.43, 2.16], [6.08, 9.91, 10.16], [5.28, 2.14, 1.93], [2.8, 8.94, 6.28], [5.73, 5.73, 9.06], [7.39, 5.43, 11.34], [2.42, 10.29, 3.72], [7.81, 4.93, 2.6], [9.82, 7.55, 6.86], [4.27, 6.36, 5.38], [0.71, 7.91, 8.18], [5.16, 11.21, 3.32], [7.7, 9.5, 7.49], [0.45, 6.26, 0.48], [10.42, 1.81, 0.86], [10.12, 8.91, 4.15], [8.6, 9.98, 0.08], [5.53, 1.33, 10.62], [5.09, 4.38, 3.69]], "Ti": [[7.57, 10.62, 4.76], [11.37, 0.31, 3.51], [0.01, 9.65, 10.81], [3.64, 8.11, 9.05], [9.48, 7.23, 1.22], [10.75, 4.21, 2.62], [7.91, 0.55, 2.21], [11.0, 2.75, 8.41]]}}, "density": {"method": "The volume that VASP's r²SCAN+rVV10 gave after the learned potential's quench.", "known_error": "It was 4% from the measured density (root mean square) in 45 oxide glasses and dense films.", "g_per_cm3": 2.32}, "thermal_conductivity": {"method": "Calculated by the harmonic theory of Allen and Feldman, in r²SCAN+rVV10 without spin, by our plane-wave PAW DFT code. That relaxed the cell's atoms again at its volume, to 0.003 eV/Å, and found its force constants by perturbation theory, at 500 eV and Γ. They were interpolated to 4×4×4 wavevectors, with the long-ranged forces of the Born charges. A mode's diffusivity sums its couplings to the others by the heat flux, and we gave that sum's delta function a Gaussian's standard deviation of 1.4 meV, which is four spacings of the lower half of the modes. The modes have Bose–Einstein statistics, and the structure is frozen at every temperature. Anharmonicity, the long free paths of sound waves, any electrons' heat and a film's interfaces are left out.", "known_error": "It usually reads low, and it failed its check on films. For about 55 bulk oxide glasses at room temperature, it gave a median 0.8 of the measured value, and 0.65 to 1.1 for eight in ten. About a quarter of those were measured as diffusivities, which we multiplied by our own heat capacities. For 19 oxide and nitride films the median was 0.8 too, but that range was 0.5 to 1.6, and it predicted the changes between one laboratory's films no better than assuming none. In–Zn and In–Ga–Zn oxides read 0.45 to 0.75, and no oxide of Hf or Zr could be checked. Other temperatures are nearly unchecked, and the cold values can be much lower still, as Si₃N₄'s was at 100 K.", "at_300_k_w_per_m_k": 0.742, "along_x_y_and_z_at_300_k_w_per_m_k": [0.779, 0.635, 0.812], "by_temperature_w_per_m_k": {"100 K": 0.387, "150 K": 0.524, "200 K": 0.619, "250 K": 0.689, "300 K": 0.742, "400 K": 0.818, "500 K": 0.867, "600 K": 0.899}}, "dielectric_response": {"method": "Perturbation theory in r²SCAN+rVV10 by our DFT code, on a shifted 2×2×2 mesh, with the ions' part from the harmonic modes at Γ. One soft mode can dominate that part in a cell.", "known_error": "These weren't themselves checked against measurements. In 356 oxide cells both constants were a median 2% above those of a method in VASP, whose static constant erred by about 25% against measured oxides. That one was 1.6 to 1.8 times too high for five of nine films with much La or Zr, and only 0.4 to 0.6 of the four highest measured constants, those of Nb₂O₅, SrTa₂O₆, LaLuO₃ and a bismuth borate.", "electronic_dielectric_constant": 2.44, "static_dielectric_constant": 5.32, "mean_born_charges_e": {"O": -1.72, "Si": 3.37, "Ti": 3.67}}, "run_times": ["r²SCAN+rVV10 relaxation, perturbation theory with a field and Allen–Feldman sums in our DFT code (102 atoms): 440 s on 16 vCPUs (AMD EPYC)."]}